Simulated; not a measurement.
{"formula": "MgZnS2", "space_group": "P3m1", "property": "piezoelectric response", "method": {"name": "r²SCAN, from the Berry phases and stresses of strained cells, the Born charges and the vibrations at Γ, at 0 K", "program": "dft", "known_error": "In our tests of r²SCAN on three crystals like wurtzite, d₃₃ was 2 to 20% from the measured one, and a soft crystal's coefficients, or those whose electrons' and atoms' parts largely cancel, can be much further off."}, "notes": ["The coefficients are the independent ones of one domain, in Voigt's notation, with x along a and y in the plane of a and b. e is for a held strain, and d for a free crystal. Both change sign in the inverted crystal.", "The remaining notes are on the crystal's structure and ground state.", "The gap in r²SCAN is typically 20 to 30% too narrow, by our tests."], "structure": {"cell": {"a": 3.91, "c": 6.384}, "sites": [["Mg", "1a", 0, 0, 0], ["Zn", "1b", "1/3", "2/3", 0.498], ["S", "1a", 0, 0, 0.6145], ["S", "1b", "1/3", "2/3", 0.132]], "relaxed_in": "r²SCAN", "starting_structure": "a calculated one from the Open Quantum Materials Database"}, "values": {"largest_longitudinal_e_C_per_m2": 0.36, "largest_longitudinal_d_pC_per_N": 5.7, "largest_shear_d_pC_per_N": 10.5, "size_of_hydrostatic_d_pC_per_N": 0.2, "largest_longitudinal_g_mV_m_per_N": 82.2, "largest_thickness_coupling_k2_percent": 1.6, "largest_shear_thickness_coupling_k2_percent": 3.7, "largest_clamped_film_e31f_C_per_m2": 0.36, "largest_harvesting_figure_GPa": 1.9, "e_C_per_m2": {"e15": 0.19, "e22": 0.16, "e31": 0.19, "e33": -0.36}, "d_pC_per_N": {"d15": 8.7, "d22": 2.9, "d31": 2.6, "d33": -4.9}, "elastic_constants_GPa": {"C11": 104, "C12": 52.5, "C13": 44.0, "C33": 119, "C44": 21.3, "C14": -0.6}}, "ground_state": {"method": "r²SCAN", "program": "dft", "energy_above_hull_meV_per_atom": 32, "magnetic_order": "none"}, "notes_on_the_results": {"notes": ["The longitudinal e is largest in size along c, at −0.36 C/m². Of that, +0.56 comes from the electrons with the atoms held, and −0.92 from the atoms' shifts.", "A plate's most nearly longitudinal thickness vibration has a coupling k² of up to 1.6%, with the plate's normal along c. Along it, the static permittivity with the cell held is 7.5, and the stiffness against stretching is 119 GPa. A shear thickness vibration's k² is up to 3.7%, with the normal along (x, y, z) = (0.00, 0.56, 0.83). Its motion is along (x, y, z) = (0.00, 0.88, −0.47), with an e of 0.29 C/m² in size and a stiffness at zero field of 31.6 GPa. The static permittivity along that normal is 7.5.", "In a film that its substrate holds in the plane, the transverse coefficient e₃₁,f, which is the charge on its faces for a stretch in the plane, is up to 0.36 C/m² in size, with the film's normal along (x, y, z) = (0.00, 0.92, 0.39). With that normal, e₃₁,f is −0.36 C/m² for a stretch along (x, y, z) = (0.00, −0.39, 0.92), against −0.22 for one across that. Of the −0.36, +0.49 comes from the electrons with the atoms held, and −0.85 from the atoms' shifts. The harvesting figure e₃₁,f²/ε is up to 1.9 GPa, with the normal along (x, y, z) = (0.00, 0.92, 0.39), where the film's relative permittivity is 7.7.", "In size, the largest longitudinal d is 5.7 pC/N, along (x, y, z) = (0.00, 0.91, 0.41). The largest voltage coefficient g of a plate with electrodes on its faces, which is d over the free crystal's permittivity, both along its normal, is 82.2 mV m/N, along (x, y, z) = (0.00, 0.91, 0.41). The largest shear coefficient of any cut is 10.5 pC/N in size, with the field along a, and the shear in a plane that contains the field. The hydrostatic coefficient, which is the polarisation that an equal pressure on all sides gives, is 0.2 pC/N in size. For a field along the polar axis, in whichever sense gives the larger result, the least of the three principal strain coefficients is −2.6 pC/N."]}, "run_times": {"this_property": ["r²SCAN DFPT Γ-point phonons, permittivity and Born charges with their ground state (4 atoms, 144 k-points, further k-points of its own for the field's response): 35 s on 4 vCPUs (Intel Xeon).", "r²SCAN single point with Berry-phase polarisation, 5 runs (4 atoms, 196 k-points): 8 to 11 s each on 4 vCPUs (Intel Xeon), summing to 52 s.", "Together these used 5.8 vCPU-minutes."]}}